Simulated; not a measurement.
{"material": "amorphous Ge₂₆Sn₅Se₆₉", "nominal_atomic_percent": {"Ge": 26.0, "Se": 69.0, "Sn": 5.0}, "how_its_cells_were_made": "A learned potential (a NEP) cooled 6 melts of about 100 atoms (starting temperature 1200 K) at 0.7 K/ps, under 0.3 GPa, and another, PET-MAD, annealed them. VASP, in r²SCAN+rVV10 without spin, then relaxed each glass's atoms and volume at 0 K. The melts were cooled under a load, which was chosen to bring six trial glasses near their measured densities. So fast a quench leaves more disorder than a real glass has, and the composition may really crystallise or unmix.", "cell": "Number 6 of 6. One cell's values scatter about the glass's.", "atoms_in_the_cell": {"Ge": 26, "Se": 69, "Sn": 5}, "structure": {"method": "A learned potential's quench, last relaxed in r²SCAN+rVV10 by our DFT code.", "cubic_cell_side_angstrom": 14.412, "positions_angstrom": {"Ge": [[2.66, 11.44, 13.08], [6.46, 12.51, 3.86], [3.35, 4.82, 12.48], [6.0, 2.98, 6.25], [7.81, 10.37, 1.51], [12.16, 1.39, 11.31], [5.24, 12.91, 0.75], [2.03, 8.12, 6.64], [6.71, 11.82, 9.44], [10.53, 3.94, 6.26], [12.0, 9.82, 11.5], [0.35, 1.06, 5.02], [10.08, 2.05, 13.29], [2.37, 2.05, 7.15], [5.63, 5.58, 3.63], [7.69, 5.17, 8.54], [0.71, 10.74, 6.13], [2.79, 5.56, 1.71], [11.94, 10.6, 7.95], [8.23, 6.79, 0.97], [4.17, 10.9, 6.74], [11.92, 2.28, 3.26], [8.93, 14.37, 10.52], [1.22, 2.83, 10.73], [13.68, 11.39, 0.12], [6.96, 5.54, 11.86]], "Se": [[1.32, 9.8, 8.21], [9.04, 5.8, 6.71], [4.47, 0.09, 13.6], [7.26, 14.07, 8.83], [7.05, 11.74, 11.77], [11.08, 4.42, 3.98], [13.1, 12.79, 1.88], [14.35, 0.88, 10.55], [3.83, 6.4, 14.17], [10.6, 6.91, 0.77], [7.32, 8.72, 14.32], [6.75, 3.0, 8.47], [12.57, 11.6, 10.0], [0.02, 5.87, 13.99], [11.57, 0.19, 13.29], [8.73, 12.89, 4.06], [9.32, 12.2, 11.44], [2.86, 9.33, 12.02], [1.68, 0.05, 3.44], [5.53, 3.57, 2.35], [10.05, 8.61, 11.17], [5.33, 3.84, 11.6], [5.1, 14.1, 2.81], [8.07, 1.48, 12.14], [0.87, 0.28, 7.22], [7.39, 4.98, 14.12], [13.83, 8.36, 11.01], [11.62, 10.58, 13.68], [11.63, 3.54, 12.13], [1.67, 5.98, 7.39], [2.59, 12.06, 5.43], [5.93, 6.81, 8.85], [0.48, 9.54, 0.98], [0.5, 12.39, 12.78], [5.16, 5.18, 5.93], [3.2, 3.29, 2.26], [8.21, 10.18, 8.45], [13.64, 2.73, 1.8], [10.06, 10.39, 2.46], [3.82, 7.06, 3.21], [3.61, 11.19, 0.84], [7.8, 6.52, 3.32], [1.25, 3.32, 5.36], [9.3, 2.77, 1.0], [4.37, 1.26, 6.09], [0.15, 4.95, 10.57], [0.68, 8.78, 4.78], [10.8, 8.12, 2.75], [9.76, 11.68, 7.49], [12.42, 0.86, 5.08], [6.29, 7.66, 11.03], [7.59, 12.45, 0.41], [7.73, 2.31, 4.73], [8.89, 4.97, 10.57], [9.4, 1.82, 6.29], [10.15, 1.02, 2.28], [2.22, 6.08, 10.74], [6.14, 12.17, 6.18], [2.15, 2.83, 12.94], [12.39, 4.02, 7.69], [3.11, 2.74, 9.28], [13.04, 11.87, 6.2], [3.97, 13.02, 11.83], [4.42, 11.17, 9.12], [10.87, 0.76, 9.4], [0.5, 6.17, 1.84], [11.9, 8.33, 7.54], [6.09, 10.24, 3.15], [4.36, 8.59, 6.24]], "Sn": [[11.52, 6.84, 9.84], [8.52, 10.42, 5.25], [0.83, 8.21, 13.2], [0.38, 0.37, 1.07], [13.86, 5.45, 5.9]]}}, "density": {"method": "The volume that VASP's r²SCAN+rVV10 gave after the learned potential's quench.", "known_error": "It was about 4% under the measured density in 32 chalcogenide glasses and films.", "g_per_cm3": 4.4}, "thermal_conductivity": {"method": "Calculated by the harmonic theory of Allen and Feldman, in r²SCAN+rVV10 without spin, by our plane-wave PAW DFT code. That relaxed the cell's atoms again at its volume, to 0.003 eV/Å, and found its force constants by perturbation theory, at 300 eV and Γ. They were interpolated to 4×4×4 wavevectors, with the long-ranged forces of the Born charges. A mode's diffusivity sums its couplings to the others by the heat flux, and we gave that sum's delta function a Gaussian's standard deviation of 0.4 meV, which is four spacings of the lower half of the modes. The modes have Bose–Einstein statistics, and the structure is frozen at every temperature. Anharmonicity, the long free paths of sound waves, any electrons' heat and a film's interfaces are left out.", "known_error": "It usually reads low, and it failed its check on changes. For about 35 chalcogenide glasses and films at room temperature, it gave a median of about 0.75 of the measured value, and 0.6 to 1.15 for eight in ten. Most bulk selenides read about 0.7, as did Ge₂Sb₂Te₅, the best-measured film, while one laboratory's films and two Te-rich glasses mostly read high. It followed the changes among bulk Ge–Ga–Se glasses, but among like tellurides it did worse than assuming none. Other temperatures are unchecked, and many such glasses soften or crystallise below 600 K.", "at_300_k_w_per_m_k": 0.144, "along_x_y_and_z_at_300_k_w_per_m_k": [0.151, 0.114, 0.168], "by_temperature_w_per_m_k": {"100 K": 0.128, "150 K": 0.137, "200 K": 0.141, "250 K": 0.143, "300 K": 0.144, "400 K": 0.145, "500 K": 0.146, "600 K": 0.146}}, "dielectric_response": {"method": "Perturbation theory in r²SCAN+rVV10 by our DFT code, on one shifted k-point, with the ions' part from the harmonic modes at Γ. One soft mode can dominate that part in a cell.", "known_error": "These weren't checked against measurements, and defect levels in a quenched cell's gap can inflate them. In 99 chalcogenide cells the electronic constant was a median 6% above that of a method in VASP, and the static one 9%.", "electronic_dielectric_constant": 6.73, "static_dielectric_constant": 9.94, "mean_born_charges_e": {"Ge": 2.41, "Se": -1.1, "Sn": 2.6}}, "run_times": ["r²SCAN+rVV10 relaxation, perturbation theory with a field and Allen–Feldman sums in our DFT code (100 atoms): 1,085 s on 16 vCPUs (AMD EPYC)."]}